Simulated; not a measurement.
{"formula": "TaAlB", "space_group": "Cmcm", "property": "optical response and colour of a metal", "method": {"name": "r²SCAN", "program": "dft", "known_error": "In our tests on 21 metals, its reflectance near 633 nm missed the measured one by 4 percentage points in the median, but by 19 to 28 in copper, TiN and AuAl₂, and in an earlier test by 38 in VN."}, "notes": ["The spectrum is that of independent particles, without local fields or spin–orbit coupling. The free electrons' damping isn't calculated, but taken as 0.1 eV. The transitions between bands are smeared by 0.1 eV, and their lifetimes, which would smooth peaks and dips, are left out.", "A reflectance is a flat surface's at normal incidence, and the colour is that of its mirror reflection in daylight. They and ε are means over polarisations. The film is free-standing and has that mean ε, and the sunlight is AM1.5G. The sphere is far smaller than the wavelength, and a value for a range is a mean over photon energy. The dip is the lowest clear local minimum from 390 to 750 nm, and its place is only rough.", "The lowest plasmon is taken as the first energy at which ε₁ rises through zero with an ε₂ under 2, or under 5 if that zero is sharp. The strongest peak of energy loss can lie far higher. Over 8 eV ε₁ often grazes zero, so the plasmon can be many eV wide, and another zero could have counted. Its energy hasn't been tested against measurement."], "structure": {"cell": {"a": 3.312, "b": 14.557, "c": 3.095}, "sites": [["Ta", "4c", 0, 0.0889, 0.25], ["Al", "4c", 0, 0.2989, 0.25], ["B", "4c", 0, 0.4688, 0.25]], "relaxed_in": "r²SCAN", "starting_structure": "a calculated one from the Alexandria database"}, "values": {"unscreened_plasma_energy_of_free_electrons_eV": 5.13, "least_unscreened_plasma_energy_over_polarisations_eV": 3.03, "polarisation_of_plasmon_and_onset": "along a", "lowest_plasmon_eV": 21.02, "interband_onset_eV": null, "reflectance_percent": {"450 nm": 47, "550 nm": 42, "633 nm": 39, "650 nm": 38}, "permittivity_at_633_nm": {"ε1": 12, "ε2": 11}, "dip_in_reflectance": {"wavelength_nm": 720, "reflectance_percent": 37}, "interband_ε2": {"0.5 eV": 24, "0.75 eV": 20, "1 eV": 15, "1.25 eV": 11, "1.5 eV": 9.6, "2 eV": 11, "3 eV": 20, "5 eV": 15}, "colour_CIELAB": {"L*": 71, "a*": -1, "b*": -5, "C*": 6}, "sunlight_absorbed_by_an_opaque_piece_percent": 49, "daylight_through_a_10_nm_film_percent": 29, "width_of_hyperbolic_range_eV": 0.06, "absorption_of_a_small_sphere_in_water_um2_per_um3": {"400 to 700 nm": 7.9, "700 to 1350 nm": 8.0}, "mean_interband_ε2_from_800_to_2500_nm": 15}, "ground_state": {"method": "r²SCAN", "program": "dft", "energy_above_hull_meV_per_atom": 58, "magnetic_order": "none"}, "notes_on_the_results": {"notes": ["The free electrons' plasma energy is 5.13 eV (6.1 along a, 3.0 along b and 5.6 along c). The plasmon is given for light polarised along a, where the crystal conducts best. That polarisation's ε₁ first rises through zero at 1.58 eV, but with an ε₂ of 8.4 that is too damped to count as a plasmon. The lowest zero that is sharp, or has little loss, is the plasmon at 21.02 eV.", "Up to 8 eV, the mean ε₂ of the transitions between bands has local peaks of 25 at 0.6 eV and 23 at 3.4 eV. For light polarised along a, the ε₂ of the transitions between bands is already over 1 at 0.3 eV, the lowest energy that is looked at, so no onset is given. A clear window, in which it stays under 1 just above the plasmon, is looked for only where the plasmon lies under 5 eV.", "At 633 nm, by axis, ε is 6.5 + 8.3i along a, 18 + 15i along b and 12 + 10i along c. Depending on the polarisation, it reflects 33% along a, 46% along b and 39% along c, a contrast of 13 points.", "Between 0.5 and 5 eV, a small sphere of it in water absorbs with its most prominent peak at 1.47 eV, where its cross-section for each volume is 12 μm² per μm³ and ε is −2.7 + 8.5i for the polarisation that absorbs most. By 5 eV that cross-section has risen further, to 37. The sphere's plasmon needs ε₁ near −3.5 and a small ε₂.", "From 1.23 eV to 1.29 eV the crystal is hyperbolic: ε₁ is negative for one polarisation and positive for another, and in both larger in size than ε₂. The loss matters least at 1.26 eV, where ε is −11 + 10i along a, 14 + 13i along b and −8.0 + 12i along c. Its lower end is set by the positive ε₁, and just beyond it ε is 13 + 13i along b. Its upper end is set by the negative ε₁, and just beyond it ε is −9.3 + 9.6i along a."]}, "run_times": {"this_property": ["r²SCAN single point with independent-particle optics (6 atoms, 800 k-points, 55 bands, k·p interpolation between the k-points): 43 s on 4 vCPUs (AMD EPYC)."]}}